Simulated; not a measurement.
{"formula": "La2TiVO6", "space_group": "P2_1/c", "property": "magnetocrystalline anisotropy and orbital moments", "method": {"name": "r²SCAN with spin–orbit coupling, in the projected form, by second variation, without the spins' canting", "program": "dft", "known_error": "On insulators with first-row d³ or high-spin d⁵ ions in our tests, it missed the measured anisotropy by up to 0.35 meV per magnetic atom. On eight of those in the DFT code, second variation missed by up to 0.13 meV, which was half of that crystal's measured value, and gave the wrong sign for one with a tiny anisotropy. r²SCAN has no unique form for spins that can tilt. On 60 random magnets with small cells, in the DFT code but with older PAW data and coarser k-meshes, the spin–orbit part in its multicollinear form, which we trust less, differed from the projected form's by a median of 21%, and had the other sign for 6."}, "notes": ["The anisotropy is for 0 K, and includes the dipolar energy. We haven't tested the orbital moments against measurements.", "The remaining notes are on the crystal's structure and ground state.", "In our tests on oxides, the gap in r²SCAN with a U missed measured ones by 0.5 eV on average, and was about as often too wide as too narrow.", "r²SCAN+U can choose the wrong magnetic order, or give one to a crystal that really has none."], "caution": "Some of these results are doubtful; see the notes after them.", "structure": {"cell": {"a": 5.577, "b": 5.636, "c": 9.668, "beta": 125.15}, "sites": [["La", "4e", 0.2431, 0.0389, 0.7506], ["Ti", "2a", 0, 0, 0], ["V", "2d", 0.5, 0, 0.5], ["O", "4e", 0.1579, 0.2184, 0.4562], ["O", "4e", 0.2396, 0.7032, 0.4586], ["O", "4e", 0.3223, 0.0203, 0.2419]], "relaxed_in": "r²SCAN+U (U = 1.4 eV on Ti and 1 eV on V)", "starting_structure": "a calculated one from the Alexandria database"}, "values": {"anisotropy_constant_MJ_per_m3": 0.0068, "anisotropy_energy_meV_per_magnetic_atom": 0.0052, "easy_axis": "b", "hard_axis": "[1 0 0.43]", "direction_is_clear_of_the_known_error": false, "orbital_moments_μB": {"spins along b": {"V": -0.024}, "spins along [1 0 −2]": {"V": -0.024}}}, "ground_state": {"method": "r²SCAN+U", "program": "dft", "energy_above_hull_meV_per_atom": 0, "magnetic_order": "antiferromagnetic"}, "notes_on_the_results": {"notes": ["In the calculated order, spins are parallel out to 5.58 Å, and opposed in all of the V–V pairs at 5.60 Å and in none at 5.64 Å. The real crystal's pattern can be another.", "Spin–orbit coupling is added to the collinear state by second variation. In r²SCAN the spin moments within atomic spheres are Ti ±0.06, V ±1.97 μB. This calculation leaves out the U, so its moments and gap differ from the ground state's. Without spin–orbit coupling, and on a rough k-mesh, the gap is about 0.8 eV.", "The easiest direction comes out as b. Spins along [1 0 −2] cost 0.0052 meV per magnetic atom more, and along [1 0 0.43], the hardest, 0.0141. The barrier between the first two is K = 0.0068 MJ/m³, to within about 0.0002 from the k-points and their smearing. K is less than semilocal functionals usually miss by in an insulator, so which direction is easier isn't settled.", "In meV per magnetic atom, the energy along [1 0 −2] less that along b is made of −0.0006 from spin–orbit coupling in second variation and +0.0059 from the dipolar fields between the atoms (without a sample's shape). Half the change in each element's spin–orbit energy is La +0.0009, Ti +0.0001, V −0.0018, O +0.0001. That splits what two elements cause together equally between them, and would add up to the first part if second order were exact.", "Orbital moments are means over a site's atoms, projected on orthogonalised (Löwdin) atomic orbitals, in second variation, and positive where parallel to the atom's spin.", "The dipolar part is summed over the spin density of the run without spin–orbit coupling. It leaves out each atom's field on itself, taking an atom to be all the points that lie nearest to it. With touching spheres as the atoms, it would be +0.0063 meV per magnetic atom, in place of +0.0059.", "In its projected form, r²SCAN sees the spin density only along the direction that is being tested, so a tilt of the spins away from that direction has no exchange field. Symmetry lets the spins cant when they lie along some of these directions. The projected form leaves out the energy of that canting, which can exceed the whole anisotropy, and reverse its sign. Second variation in the multicollinear form, which includes canting but can also give an ion a false anisotropy, above all one of spin ½, would make the whole energy along [1 0 −2] less that along b +0.0020 meV per magnetic atom, in place of +0.0052.", "The finest k-mesh has 600 points, with a smearing of 0.05 eV. The directions are compared by their free energies at that smearing. The PAW data and the cutoff, of 594 eV, are the defaults of the DFT code.", "The remaining notes are on the crystal's structure and ground state.", "The lowest calculated mixture of competing phases rests on the fitted energy of V, with which that metal's compounds are usually off by 0.1 eV for each of its atoms, and seldom by over 0.3. Alloys and other metal-rich compounds of V are left out in r²SCAN+U, and one of them might lower the mixture."]}, "run_times": {"this_property": ["r²SCAN single point, 2 runs (20 atoms, spin-polarised): 38 s (32 k-points) and 55 s (75 k-points) on 8 vCPUs (Intel Xeon).", "NumPy and SciPy, dipolar sum over the spin density: 16 s on 8 vCPUs (Intel Xeon).", "r²SCAN single point with force-theorem magnetic anisotropy, continued from the converged state, 2 runs (20 atoms, 75 k-points, 600-point k-mesh for the non-self-consistent bands, spin-polarised): 8.8 to 9.6 min each on 8 vCPUs (Intel Xeon).", "Together these used 2.7 vCPU-hours."]}}